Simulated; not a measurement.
{"property": "core-level binding energies and their shifts (XPS)", "surface": "bare W(110)", "species": "OH (hydroxyl radical), adsorbed whole. Its O is bonded to 3 W of the surface, in a hollow with no atom of the next layer beneath it.", "structure_from": "r²SCAN+rVV10 in our DFT code relaxed it, after a search with a learned potential. It's the lowest structure found in which the adsorbate stays whole, and its reactions, which may lead lower, weren't searched for. In that functional it lies at -4.42 eV from the clean slab and the free adsorbate.", "series": ["Core levels after adsorption of OHx on bare W(110), changing the number of H", "Core levels after adsorption of the radicals CH3, NH2, OH and F on bare W(110), changing the element", "Core levels after adsorption of OH on the close-packed faces of bare metals, changing the metal", "Core levels after adsorption of OH on the metals, nitrides and oxides that meet in selective deposition, changing the surface"], "slab": "The slab was cut from the bulk crystal, with 4 atomic layers. The lowest 2 are held at the bulk's places. Here its cell has 64 W, O and H in all, on 1.13 nm², which makes 0.88 of the added species per nm².", "definition": "A binding energy is the energy that takes one electron out of that atom's core shell, with the other electrons relaxed and the nuclei held, as in the main line of an X-ray photoelectron spectrum (XPS). It counts from the Fermi level. For a shift from a gas, the clean face's work function is added. A shift is this line less the other, so that a positive one is a higher binding energy. Its initial-state part is the change in the depth of the shell's Kohn–Sham level without a hole, and its final-state part is the rest, which is negative where the hole is better screened. Satellites, multiplets and vibrations are left out.", "method": "Plane-wave PAW DFT in VASP 6.6.1, in r²SCAN, RPBE and PBEsol, all on that one structure, with a cutoff of 450 eV, real-space projectors, Gaussian smearing of 0.15 eV, a Γ-centred 3×3 mesh, and the Coulomb kernel cut off across the vacuum. The PAW files are W_sv_GW, O and H. Each energy is the difference of two self-consistent total energies, with and without the hole (ΔSCF). The hole is spherical and has no spin, and the rest of the core is frozen. The runs have no spin. The electron goes to the Fermi level. Our own classical correction, for a charge and its mirror image with the calculated dipole, takes out the repulsion of the hole's periodic images. Charges are Bader's, from critic2, and count the hole's own. They're only a rough guide to a shift, since a hole makes its atom's basin swell, and the border between two atoms of one element moves easily. So a species' gain of Bader electrons overstates what the hole draws from the slab, most of all where its atom is bonded to the surface. A bond here is a distance within about 0.4 Å of the sum of two covalent radii.", "scale": "The calculation gives only differences, so each functional is made to match one measured line of each element, which no shift depends on: O 1s at 539.9 eV in H2O gas (as given by Ozaki et al., 2016); W 4f7/2 at 31.4 eV from the Fermi level in tungsten (as given by the X-Ray Data Booklet).", "known_errors": "Our lab check was on faces of metals, clean and with atoms or small molecules. r²SCAN missed 19 measured shifts of the substrate's own top atoms by 0.07 eV on average, or 20% of their mean size (RPBE by 0.06 eV and PBEsol by 0.06 eV), and by 0.1 at most, and had the right sign in 15 of the 15 of 0.2 eV or more. It missed 34 binding energies by 0.20 eV on average, or 0.05% (RPBE by 0.26 eV and PBEsol by 0.27 eV), and by 0.7 at most. In a change of those from one species or surface to another it missed by 0.29 eV, or 23% of the changes' mean size. That met our own marks. It had no case like this one, with such a species on this sort of substrate, so these values' errors may be larger. On the molecules by which we chose the PAW files, r²SCAN's shifts differed on average from those of all-electron PySCF, whose whole core relaxes, by 0.03 eV for O (2%; 8 molecules; 0.05 eV in the final-state part alone) and 0.07 eV for W (1%; 4 molecules; 0.03 eV in the final-state part alone). In tests on Al, Cu or Ru, a line moved by 0.02 eV on average and 0.07 at most with the holes twice as far apart, at the same coverage (6 holes, in PBEsol); by 0.01 eV on average and 0.02 at most with a finer k-mesh (6 holes, in PBEsol); by 0.04 eV on average and 0.14 at most with a cutoff of 600 eV and exact projectors (6 holes, in r²SCAN). At the top of a tall species the holes' distance moved one by 0.11 eV. No thicker slab of a metal was tested. No shift of a surface species from a free molecule was checked against measurements, and such a one also has the error of the face's vacuum level. The lines are for this coverage, and include the field of the species in the other cells. In three PBEsol tests outside metals, a quarter of the coverage moved a line by 0.14 to 0.37 eV, or 14 to 27% of the species' change to the vacuum level. A line also depends on its structure: bonds 0.02 Å shorter moved one molecule's Hf 4f by 0.22 eV.", "substrate": {"about": "Its own lines are of a hole in a supercell of 64 atoms of the bulk crystal, at the slab's calculated lattice. The scales' crystals have lattices of their own, so even a pure metal's line can differ a little from the one that sets its scale.", "binding_energy_eV": {"W 4f7/2": {"r²SCAN": 31.39, "RPBE": 31.39, "PBEsol": 31.39}}, "clean_face's_work_function_eV": {"r²SCAN": 4.92, "RPBE": 4.68, "PBEsol": 4.92}, "work_function_with_the_species_in_r²SCAN_eV": 4.45}, "lines": [{"line": "O 1s", "atom": "O1", "which_is": "O in OH, bonded to H, and to 3 W of the surface", "atoms_like_it_with_itself": 1, "bond_lengths_ang": {"H": [0.96], "surface W": [2.13, 2.23, 2.23]}, "height_over_the_clean_face's_outermost_heavy_atom_ang": 1.4, "binding_energy_eV": {"r²SCAN": 532.71, "RPBE": 532.68, "PBEsol": 532.82}, "shifts": [{"from": "free H2O's O bonded to 2 H", "eV": {"r²SCAN": -2.27, "RPBE": -2.53, "PBEsol": -2.16}, "initial-state_part_in_r²SCAN_eV": 2.68, "final-state_part_in_r²SCAN_eV": -4.95}], "in_r²SCAN": {"bader_charge_without_and_with_the_hole_e": [-1.35, -0.92], "species'_gain_of_bader_electrons_with_the_hole": 0.45, "correction_for_the_hole's_images_already_included_eV": 0.0}}, {"line": "W 4f7/2", "atom": "W2", "which_is": "surface W bonded to 10 W, and to O of the species", "atoms_like_it_with_itself": 3, "bond_lengths_ang": {"W": "2.68 to 3.19", "species O": [2.23]}, "height_over_the_clean_face's_outermost_heavy_atom_ang": 0.0, "binding_energy_eV": {"r²SCAN": 31.36, "RPBE": 31.36, "PBEsol": 31.37}, "shifts": [{"from": "the substrate's own line", "eV": {"r²SCAN": -0.03, "RPBE": -0.03, "PBEsol": -0.02}, "initial-state_part_in_r²SCAN_eV": 0.17, "final-state_part_in_r²SCAN_eV": -0.2}], "in_r²SCAN": {"bader_charge_without_and_with_the_hole_e": [0.14, -0.41], "range_of_the_like_atoms'_initial-state_shifts_from_this_one_eV": [-0.12, 0.0], "correction_for_the_hole's_images_already_included_eV": 0.0}}], "agreement_of_the_functionals": {"shifts_whose_sign_they_agree_on": 1, "shifts_whose_sign_they_disagree_on": 0, "other_shifts_within_0.1_eV_of_zero_in_one_or_more": 1, "their_mean_span": "0.19 eV, or 17% of the shifts' mean size"}, "clean_face's_top_atoms'_binding_energies_in_r²SCAN_eV": ["W bonded to 10 W, 0.0 Å deep: 31.16", "W bonded to 14 W, 2.2 Å deep: 31.40"], "structure": {"about": "In Å, with z along the outward normal. The atoms with lines are numbered, and the rest of the species and the slab's nearest atoms follow.", "cell_ang": [[10.951, 0.0, 0.0], [-3.65, 10.325, 0.0], [0.0, 0.0, 20.0]], "atoms": ["O1 0.00 0.00 0.00", "W2 1.52 0.88 -1.38", "H -0.07 0.05 0.96", "W -1.31 0.92 -1.40", "W -0.32 -1.73 -1.38", "W 4.21 0.87 -1.42", "W 0.58 -0.41 -3.56", "W 2.41 2.17 -3.59", "W 0.58 3.47 -1.43", "W 2.47 -1.74 -1.42", "W 3.31 -0.40 -3.58", "W 3.31 3.45 -1.42", "W -0.33 2.17 -3.57"]}, "run_times": ["the ground state of a slab in VASP, in PBEsol and then RPBE and then r²SCAN (66 atoms): 4,606 s on 16 vCPUs (AMD EPYC).", "a core hole of a slab in VASP, in PBEsol and then RPBE and then r²SCAN, 2 runs (66 atoms): 4,323 to 7,661 s each on 16 vCPUs (AMD EPYC, Intel Xeon)."]}